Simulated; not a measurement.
{"formula": "NaErCl4", "space_group": "P2/c", "property": "orbital make-up of the electronic states", "method": {"name": "r²SCAN+rVV10, with Löwdin's projections of the states", "program": "our DFT code", "known_error": "In our tests on 61 crystals, our DFT code and VASP agreed within 0.05 eV on a centre and 1 point on a share nine times in ten, but another choice of orbitals often changes a share by 10 to 60% of itself, and typically moves a centre by 0.1 eV, or by 0.3 for an early metal's d and 0.7 for a metal's p."}, "notes": ["Our DFT code projects the states on free atoms' orbitals, made orthogonal by Löwdin's method, and our own script averages over energy, so counts and shares are approximate.", "A shell's centre is the mean energy of the middle 80% of its filled states, over all its element's atoms, and its marks are the means around their 10% and 90% points. Its count includes its share of the bonds, so a formally empty shell has one too.", "Energies are from the valence-band top, and states are counted down to −17 eV. A shell may have gaps between its marks, so its centre is a mean and needn't be a level. Weight in a distant band can pull a mark far out, and the centre too.", "The shares of the highest filled and the lowest empty state are means over any states that are degenerate with them. Those within 0.3 eV can differ, since a flatter band nearby can outweigh that state.", "The rest of the states lies in shells that aren't named, such as most elements' outer s, or in no orbital, as between the atoms. Most metals' empty p shells aren't projected on, so their neighbours' counts and shares take in part of that weight.", "The d shell of Er is wide enough to take in part of the neighbours' states, so its weight in the filled states can be too high.", "The remaining notes are on the crystal's structure and ground state.", "Er is calculated as trivalent, with its 4f electrons held in the core, so their moment and levels are left out. Its PAW file is pslibrary's, regenerated with an added f projector that was set by agreement with VASP.", "The gap in r²SCAN+rVV10 is usually too narrow, but the 4f levels that are left out, above all Pr's and Tb's, can really lie inside a wide gap, and make the real one narrower still."], "structure": {"cell": {"a": 6.23, "b": 7.557, "c": 6.673, "beta": 91.43}, "sites": [["Na", "2e", 0, 0.1447, 0.25], ["Er", "2f", 0.5, 0.6568, 0.25], ["Cl", "4g", 0.2476, 0.1209, 0.59], ["Cl", "4g", 0.2693, 0.3958, 0.0699]], "relaxed_in": "r²SCAN+rVV10", "starting_structure": "a calculated one from the Materials Project"}, "values": {"filled_shells": {"Er 5d": {"electrons_per_atom": 1.6, "centre_eV": null, "lower_mark_eV": null, "upper_mark_eV": -0.9}, "Cl 3p": {"electrons_per_atom": 5.5, "centre_eV": -1.31, "lower_mark_eV": -2.6, "upper_mark_eV": -0.3}}, "shares_within_0.3_eV_of_the_valence_band_top_percent": {"Cl 3p": 98, "Er 5d": 2, "the rest": 1}, "shares_within_0.3_eV_of_the_conduction_band_bottom_percent": {"Er 5d": 79, "Cl 3p": 11, "the rest": 10}, "shares_of_the_highest_filled_state_percent": {"Cl 3p": 98, "Er 5d": 2}, "shares_of_the_lowest_empty_state_percent": {"Er 5d": 78, "Cl 3p": 9, "the rest": 12}}, "ground_state": {"method": "r²SCAN+rVV10", "program": "our DFT code", "energy_above_hull_meV_per_atom": 3, "magnetic_order_without_4f_moments": "none"}, "notes_on_the_results": {"notes": ["Part of Er 5d lies far down, among the s bands, which pull its lower mark down to −13.6 eV, and can pull its centre too, which comes out at −3.56 eV, so neither is given as a value."]}, "run_times": {"this_property": ["Our DFT code, r²SCAN+rVV10 single point with density of states (12 atoms, 4×4×4 k-mesh, 648-point k-mesh for the density of states): 30 s on 16 vCPUs (AMD EPYC)."]}}